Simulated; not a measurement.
{"series": "Permittivity and gap: perovskite CaTiO₃ with 1 La for Ca in 8 formula units, made neutral, with its cations in a quasi-random order, stress-free", "what_changes": "what makes it neutral", "about": "These values are gathered from the members' own records, and the series may have further members that aren't given here. A pair of members is compared in the methods that have both. The methods disagree on it if two put it in opposite orders, each by more than any stated margin, and it's otherwise too close to tell if one is within that margin. Signs are counted likewise. A percentage is null where the mean size is within the margin. Agreement between methods doesn't show that they're right.", "quantities": [{"quantity": "1000 over the mean static permittivity", "methods_and_checks": ["DFT in VASP at 0 K, in small ordered cells, from structures that the learned potential PET-MAD proposed. Each functional has its own relaxations. A ferroelectric cell's permittivity is that of one frozen domain. So a dopant or strain that makes it more polar can lower it here, and yet raise it at room temperature, by bringing the Curie point nearer. No such permittivity has a check against measurements. Of the checks against measurements that bear on such cells, r²SCAN+rVV10 passed 2 and missed 3, as the members' records say. It missed the check of changes with doping and alloying. A doped cell is one arrangement in one shape of cell, either of which can decide the sign of a change. Undoped CaTiO₃'s permittivity in r²SCAN+rVV10 is about 290 to 590 along its axes, against a measured 170 at room temperature (quoted by Železný and others)."], "agreement": {"margin": 0.3, "all methods": {"on_each_pair's_order": {"agree": 1, "disagree": 1, "too_close_to_tell": 1}}}}, {"quantity": "the permittivity between fields of ±1 MV/cm along the most polarisable axis", "methods_and_checks": ["DFT in VASP at 0 K, in small ordered cells, from structures that the learned potential PET-MAD proposed. Each functional has its own relaxations. Of the checks against measurements that bear on such cells, r²SCAN+rVV10 passed none and missed 1, as the members' records say. A doped cell is one arrangement in one shape of cell, either of which can decide the sign of a change."], "agreement": {"margin": 3.6, "all methods": {"on_each_pair's_order": {"agree": 3, "disagree": 0}}}}, {"quantity": "the gap, in eV", "methods_and_checks": ["DFT in VASP at 0 K, in small ordered cells, from structures that the learned potential PET-MAD proposed. Each functional has its own relaxations, but for the hybrids and any G₀W₀, which are on the r²SCAN+rVV10 structures. Of the checks against measurements that bear on such cells, HSE06 passed 1 and missed none, as the members' records say. A doped cell is one arrangement in one shape of cell, either of which can decide the sign of a change."], "agreement": {"margin": 0.02, "all methods": {"on_each_pair's_order": {"agree": 2, "disagree": 1}}}}]}